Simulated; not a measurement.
{"material": "amorphous SiO₂/largely crystalline HfO₂ with an oxide layer of 75% La and 25% Ba", "family": "dipole layers between amorphous silica and largely crystalline hafnia", "design": {"dopant": "La", "codopant": "Ba", "share": 25}, "added_cations_1e14_per_cm2": {"Ba": 1.81, "La": 5.44}, "method": "Learned potentials made this structure. NEP89 quenched the two films, and PET-MAD relaxed them, and then, with every mass set to 25 u, melted the middle of the stack at 5000 K, held it at 3200 K for 4.5 ps, cooled it to 1400 K in 9 ps and then to 100 K, and relaxed it. r²SCAN at 500 eV (PAW, Γ point, dipole correction) then relaxed it for up to 12 steps, towards 0.12 eV/Å. Atoms tagged 0 stayed where the potentials put them, and those tagged 2 moved as one body. The undoped stacks' and crystalline oxides' values were calculated beforehand in the DFT code, with the same PAW files. A threshold shift is the vacuum step of a blank, which is the same stack with a layer of HfO₂, less this stack's.", "check_against_measurements": "This method missed its check: for six elements, differences between mean shifts were 0.32 V off, where 0.25 was allowed and predicting no change gives 0.44. That supports a large change's direction, and not its size. The other quantities are unchecked. No measured shift was compared for Ba.", "limits": "There is no silicon channel, gate metal or fixed charge, and the layer was put at the interface by hand. The potentials have no explicit long-range electrostatics. PET-MAD's energies favour large dipoles more than r²SCAN's do, so it probably exaggerates differences between layers. The slab's free faces can set its gap. The melt's height is fixed by an assumed volume for each oxide, which the added thickness mostly repeats.", "note": "This is one small glass. Its step scatters from glass to glass by 0.6 to 1.2 V, depending on the layer, so only the mean of many is a prediction. A state's shares are as the DFT code divides it among the atoms, and another division would give other shares.", "zero_of_the_shifts": "The blank only adds HfO₂ to HfO₂, which should shift nothing, yet its vacuum step lies 0.26 ± 0.05 V from that of the stack with no layer, for an unknown cause. So the zero of these shifts is unsure by about that much, and those from the blank were mostly more negative than the measured ones.", "threshold_shift_of_all_cells_V": {"mean": -0.888, "standard_error": 0.074, "cells": 128, "mean_from_the_stack_with_no_layer": -0.624}, "r2SCAN": {"vacuum_step_hafnia_less_silica_eV": 0.732, "slab_gap_eV": 2.599, "highest_filled_state_shares": {"Si": 0.0, "O": 0.96, "Hf": 0.04, "La": 0.0, "Ba": 0.0}, "lowest_empty_state_shares": {"Si": 0.5, "O": 0.5, "Hf": 0.0, "La": 0.0, "Ba": 0.0}, "threshold_shift_V": -2.136, "largest_force_left_eV_per_angstrom": 0.056, "dopants": {"Ba": {"effective_coordination_number": 4.29, "oxygen_bond_angstrom": 2.704, "share_of_its_oxygens_on_Si": 0.6, "share_of_its_oxygens_on_Hf": 0.3}, "La": {"effective_coordination_number": 4.99, "oxygen_bond_angstrom": 2.402, "share_of_its_oxygens_on_Si": 0.22, "share_of_its_oxygens_on_Hf": 0.65}}, "Si_O_Si_bridges": 45, "oxygens_on_one_Si": 6, "O_O_bonds": 0}, "structure_from_the_learned_potentials": {"cell_angstrom": [10.5, 10.5, 29.0], "elements": "Si O Si O O Si Si O Si O O O O Si O Si O O O O Si O Si O O Si Si Si O O O O Si O O Si O O O Si O O O Si O Si O O O O O O O Si Si O O O O O O O Si Si Si O Si O O Si O O O Hf O O O Hf Hf O Hf O O O O O O O O O O Hf O O O Hf O O O Hf O O O O O Hf O O O Hf O Hf O Hf Hf O Hf O O O O O Hf Hf O Hf Hf O O O Hf O Hf Hf O O Hf O O O Hf O Hf Hf La O O O O O O La O O O Ba La La O La O Ba La", "tags": "0000110001101111111110100001111010101101010011010100110011100000000011001221112122121221222111111121221122212212212212111222111122122112212221111111111111111111111", "positions_angstrom": [[4.75, 7.036, 8.377], [2.42, 5.132, 5.631], [0.911, 1.338, 5.896], [9.968, 1.146, 5.127], [7.841, 0.375, 11.454], [7.315, 5.623, 9.021], [4.015, 5.354, 6.008], [6.361, 6.863, 8.587], [9.177, 10.267, 5.56], [10.431, 7.913, 9.81], [5.431, 1.163, 12.31], [8.077, 5.046, 7.729], [2.831, 4.246, 13.163], [3.871, 0.691, 12.143], [6.363, 4.504, 9.632], [0.12, 8.099, 11.464], [3.852, 3.796, 9.076], [9.539, 7.09, 12.142], [4.521, 0.114, 8.879], [2.145, 8.996, 8.996], [2.397, 4.68, 9.033], [4.184, 5.686, 7.617], [3.635, 9.411, 9.578], [8.884, 2.545, 7.841], [4.571, 6.675, 5.22], [6.017, 2.934, 5.983], [1.333, 4.062, 6.224], [6.98, 0.953, 12.722], [1.485, 7.902, 12.274], [1.971, 0.887, 16.191], [3.616, 9.907, 11.156], [9.097, 10.41, 7.2], [3.047, 3.592, 11.724], [2.568, 8.235, 5.24], [2.963, 1.962, 11.625], [8.727, 3.839, 6.868], [10.212, 9.695, 11.744], [5.945, 1.965, 9.796], [7.56, 3.459, 5.779], [8.483, 5.887, 11.828], [10.188, 4.301, 6.231], [7.695, 2.381, 13.158], [1.618, 2.688, 5.39], [0.97, 7.788, 8.592], [1.766, 6.264, 8.798], [9.438, 0.515, 11.196], [4.386, 8.223, 7.316], [9.963, 1.82, 12.005], [6.209, 0.022, 7.235], [9.686, 0.723, 9.616], [0.701, 8.116, 7.058], [10.209, 9.089, 5.039], [2.042, 4.342, 10.619], [5.2, 3.46, 9.914], [6.171, 10.5, 5.605], [0.667, 1.459, 7.495], [8.294, 6.038, 10.21], [10.094, 3.23, 14.229], [4.287, 7.82, 9.744], [5.818, 1.536, 5.144], [7.659, 10.104, 5.03], [1.819, 3.884, 7.746], [4.148, 8.184, 5.694], [5.887, 1.155, 8.345], [1.2, 8.951, 5.754], [4.926, 4.071, 5.591], [9.696, 1.158, 8.086], [5.078, 9.391, 5.104], [9.168, 4.418, 12.119], [9.224, 2.989, 12.906], [1.77, 10.483, 5.765], [5.759, 2.565, 7.554], [6.508, 0.718, 20.312], [4.159, 2.497, 23.546], [0.159, 9.501, 21.958], [1.12, 9.678, 18.16], [5.272, 6.808, 15.064], [5.051, 9.522, 19.714], [6.825, 7.747, 22.443], [0.91, 7.786, 20.314], [4.162, 5.996, 23.545], [3.016, 0.748, 23.968], [9.292, 0.787, 20.186], [5.458, 7.746, 23.916], [1.358, 4.209, 20.251], [0.161, 5.999, 21.958], [5.41, 9.5, 21.959], [4.059, 5.473, 17.869], [0.206, 4.247, 23.912], [7.935, 2.497, 22.154], [7.938, 5.998, 22.152], [2.54, 4.199, 18.306], [2.05, 7.65, 15.465], [6.698, 7.777, 20.334], [9.846, 6.412, 15.252], [5.126, 5.825, 19.719], [6.548, 2.438, 18.384], [3.91, 9.746, 17.868], [8.266, 4.248, 23.966], [0.181, 5.906, 19.843], [5.407, 2.499, 21.959], [3.018, 7.748, 23.967], [9.318, 4.31, 19.884], [3.953, 4.168, 19.988], [0.156, 2.496, 21.955], [9.411, 2.496, 23.542], [3.015, 4.248, 23.97], [4.667, 3.865, 11.42], [5.457, 4.246, 23.915], [9.414, 9.497, 23.546], [7.853, 8.023, 16.433], [9.41, 5.996, 23.543], [0.209, 0.749, 23.915], [7.795, 4.092, 18.514], [1.574, 4.248, 22.442], [2.688, 9.498, 22.156], [2.555, 0.663, 18.271], [5.41, 5.997, 21.958], [4.279, 7.654, 19.474], [6.628, 5.98, 18.225], [9.247, 6.674, 18.657], [8.268, 0.75, 23.97], [4.161, 9.498, 23.544], [6.824, 0.748, 22.444], [6.522, 4.253, 20.264], [0.108, 9.66, 19.886], [7.587, 7.802, 18.568], [1.173, 2.47, 18.3], [2.685, 2.498, 22.157], [2.688, 5.997, 22.156], [5.069, 2.452, 19.792], [5.458, 0.749, 23.917], [1.574, 0.747, 22.44], [8.101, 9.76, 15.49], [1.295, 5.896, 18.168], [7.936, 9.498, 22.162], [1.576, 7.748, 22.441], [9.09, 2.392, 18.332], [8.267, 7.745, 23.969], [0.208, 7.749, 23.914], [6.823, 4.248, 22.441], [1.358, 0.772, 20.255], [7.84, 0.717, 18.738], [10.436, 2.523, 19.889], [1.588, 9.509, 14.171], [7.048, 10.387, 13.924], [7.193, 6.049, 12.754], [3.387, 0.305, 13.618], [3.768, 2.446, 18.025], [1.971, 4.004, 16.218], [3.96, 0.728, 19.946], [0.1, 7.765, 16.958], [6.493, 9.565, 18.28], [8.211, 0.751, 16.652], [8.223, 4.266, 16.607], [3.873, 2.372, 15.404], [1.127, 5.314, 14.551], [10.407, 2.118, 16.341], [9.017, 9.305, 18.66], [7.513, 5.914, 15.312], [10.003, 9.697, 15.152], [4.683, 6.612, 12.68], [4.004, 7.521, 16.863]]}, "structure_after_r2SCAN": {"cell_angstrom": [10.5, 10.5, 29.0], "elements": "Si O Si O O Si Si O Si O O O O Si O Si O O O O Si O Si O O Si Si Si O O O O Si O O Si O O O Si O O O Si O Si O O O O O O O Si Si O O O O O O O Si Si Si O Si O O Si O O O Hf O O O Hf Hf O Hf O O O O O O O O O O Hf O O O Hf O O O Hf O O O O O Hf O O O Hf O Hf O Hf Hf O Hf O O O O O Hf Hf O Hf Hf O O O Hf O Hf Hf O O Hf O O O Hf O Hf Hf La O O O O O O La O O O Ba La La O La O Ba La", "tags": "0000110001101111111110100001111010101101010011010100110011100000000011001221112122121221222111111121221122212212212212111222111122122112212221111111111111111111111", "positions_angstrom": [[4.75, 7.036, 8.377], [2.42, 5.132, 5.631], [0.911, 1.338, 5.896], [9.968, 1.146, 5.127], [7.59, 0.26, 11.203], [7.278, 5.596, 9.024], [4.015, 5.354, 6.008], [6.361, 6.863, 8.587], [9.177, 10.267, 5.56], [10.4, 7.871, 9.778], [5.107, 1.073, 12.129], [8.077, 5.046, 7.729], [2.533, 4.145, 13.141], [3.547, 0.617, 12.099], [6.292, 4.516, 9.669], [0.004, 8.012, 11.444], [3.833, 3.825, 9.068], [9.51, 6.909, 12.135], [4.512, 0.102, 8.878], [2.122, 8.997, 8.91], [2.376, 4.685, 9.031], [4.184, 5.686, 7.617], [3.585, 9.408, 9.534], [8.884, 2.545, 7.841], [4.571, 6.675, 5.22], [6.017, 2.934, 5.983], [1.333, 4.062, 6.224], [6.646, 0.761, 12.461], [1.397, 7.901, 12.2], [1.274, 0.699, 15.97], [3.396, 9.842, 11.09], [9.097, 10.41, 7.2], [2.871, 3.523, 11.719], [2.568, 8.235, 5.24], [2.701, 1.91, 11.531], [8.727, 3.839, 6.868], [9.938, 9.567, 11.716], [5.914, 1.983, 9.785], [7.56, 3.459, 5.779], [8.293, 5.855, 11.8], [10.188, 4.301, 6.231], [7.339, 2.162, 12.989], [1.618, 2.688, 5.39], [0.97, 7.788, 8.592], [1.788, 6.273, 8.772], [9.21, 0.393, 11.12], [4.386, 8.223, 7.316], [9.661, 1.717, 11.938], [6.209, 0.022, 7.235], [9.65, 0.653, 9.586], [0.701, 8.116, 7.058], [10.209, 9.089, 5.039], [1.96, 4.344, 10.578], [5.136, 3.458, 9.966], [6.171, 10.5, 5.605], [0.667, 1.459, 7.495], [8.288, 6.01, 10.171], [9.605, 3.036, 14.195], [4.245, 7.82, 9.719], [5.818, 1.536, 5.144], [7.659, 10.104, 5.03], [1.819, 3.884, 7.746], [4.148, 8.184, 5.694], [5.887, 1.155, 8.345], [1.2, 8.951, 5.754], [4.926, 4.071, 5.591], [9.696, 1.158, 8.086], [5.078, 9.391, 5.104], [8.806, 4.306, 12.102], [8.835, 2.838, 12.816], [1.77, 10.483, 5.765], [5.759, 2.565, 7.554], [5.534, 0.462, 20.086], [3.152, 2.262, 23.342], [-0.848, 9.266, 21.754], [0.024, 9.68, 17.895], [4.63, 6.744, 14.839], [4.09, 9.268, 19.549], [5.818, 7.512, 22.24], [-0.096, 7.581, 20.047], [3.155, 5.761, 23.341], [2.009, 0.513, 23.764], [8.299, 0.586, 19.982], [4.451, 7.511, 23.712], [0.363, 3.965, 20.064], [-0.846, 5.764, 21.754], [4.403, 9.265, 21.756], [3.157, 5.252, 17.717], [-0.801, 4.012, 23.709], [6.928, 2.262, 21.951], [6.931, 5.763, 21.949], [1.612, 3.996, 18.157], [1.354, 7.495, 15.412], [5.764, 7.534, 20.126], [9.187, 6.132, 15.116], [4.193, 5.587, 19.551], [5.558, 2.175, 18.15], [2.877, 9.453, 17.754], [7.259, 4.013, 23.762], [-0.808, 5.667, 19.646], [4.4, 2.264, 21.755], [2.011, 7.513, 23.763], [8.336, 4.072, 19.614], [2.988, 3.949, 19.834], [-0.851, 2.261, 21.751], [8.404, 2.261, 23.339], [2.008, 4.013, 23.767], [4.507, 3.785, 11.448], [4.45, 4.012, 23.712], [8.407, 9.262, 23.342], [7.168, 7.815, 16.22], [8.403, 5.761, 23.339], [-0.798, 0.514, 23.711], [6.803, 3.824, 18.254], [0.567, 4.013, 22.238], [1.681, 9.264, 21.952], [1.632, 0.461, 18.152], [4.403, 5.762, 21.754], [3.322, 7.402, 19.357], [5.684, 5.76, 18.016], [8.316, 6.434, 18.419], [7.261, 0.514, 23.766], [3.154, 9.263, 23.341], [5.817, 0.513, 22.241], [5.558, 3.981, 20.038], [-0.888, 9.475, 19.689], [6.654, 7.556, 18.35], [0.229, 2.26, 18.077], [1.678, 2.264, 21.953], [1.681, 5.762, 21.952], [4.114, 2.221, 19.618], [4.451, 0.514, 23.713], [0.567, 0.512, 22.237], [7.432, 9.505, 15.231], [0.356, 5.64, 18.003], [6.929, 9.263, 21.958], [0.569, 7.513, 22.238], [8.116, 2.128, 18.088], [7.26, 7.51, 23.766], [-0.799, 7.514, 23.71], [5.816, 4.013, 22.238], [0.385, 0.566, 20.068], [6.862, 0.455, 18.512], [9.455, 2.305, 19.669], [1.107, 9.536, 14.313], [6.625, 10.056, 13.517], [6.93, 6.144, 12.568], [3.024, 0.223, 13.551], [2.829, 2.215, 17.92], [1.326, 3.841, 16.068], [2.995, 0.485, 19.794], [-0.68, 7.527, 16.845], [5.477, 9.258, 18.038], [7.212, 0.459, 16.402], [7.119, 3.958, 16.322], [3.305, 2.317, 15.422], [0.563, 5.138, 14.435], [9.527, 1.71, 16.166], [8.014, 9.081, 18.525], [6.845, 5.736, 15.049], [9.346, 9.703, 15.05], [4.061, 6.811, 12.503], [3.335, 7.296, 16.716]]}, "run_times": ["melt and quench of 2 cells with the learned potential PET-MAD, 64 runs (163 atoms): 2,052 to 6,384 s each on 4 vCPUs (AMD EPYC, Intel Xeon).", "r²SCAN relaxation, 128 runs (163 atoms): 150 to 1,364 s each on 16 vCPUs (AMD EPYC, Intel Xeon).", "HSE06 single point, 4 runs (163 atoms): 572 to 714 s each on 16 vCPUs (AMD EPYC)."]}